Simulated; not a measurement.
{"formula": "Er4NiGa12", "space_group": "Im-3m", "property": "plasma frequency and Fermi velocity", "method": {"name": "r²SCAN", "program": "Our DFT code and BoltzTraP2 26.3.1", "known_error": "In our tests on 28 metals, its plasma frequencies missed the measured ones by 13% in the median and were mostly too high, most of all in the magnets Fe and FeSn, at 1.7 and 2.6 times the measured."}, "notes": ["BoltzTraP2 interpolated the bands from 3276 irreducible k-points. The sums over the Fermi surface are at 300 K, without spin–orbit coupling. The plasma frequency is Drude's, unscreened. All electrons are taken to have one mean free path λ, which isn't calculated. Correlations that make electrons heavier are left out.", "The remaining notes are on the crystal's structure and ground state.", "Er is calculated as trivalent, with its 4f electrons held in the core, so their moment and levels are left out. Its PAW file is pslibrary's, regenerated with an added f projector that was set by agreement with VASP."], "structure": {"cell": {"a": 8.453}, "sites": [["Er", "8c", 0.25, 0.25, 0.25], ["Ni", "2a", 0, 0, 0], ["Ga", "12d", 0.25, 0, 0.5], ["Ga", "12e", 0.2877, 0, 0]], "relaxed_in": "r²SCAN", "starting_structure": "a calculated one from the Materials Project"}, "values": {"plasma_frequency_eV": 3.34, "rms_fermi_velocity_1e5_m_per_s": 6.43, "resistivity_times_mean_free_path_1e-16_ohm_m2": 30.6}, "ground_state": {"method": "r²SCAN", "program": "our DFT code", "energy_above_hull_meV_per_atom": 3, "magnetic_order_without_4f_moments": "none"}, "notes_on_the_results": {"notes": ["On their own k-mesh, these sums have 0.18 states per eV and atom at the Fermi level."]}, "run_times": {"this_property": ["Our DFT code, r²SCAN single point with band energies (17 atoms, 6×6×6 k-mesh, bands at 20 k-points): 19 s on 4 vCPUs (AMD EPYC).", "Our DFT code, r²SCAN single point with band energies, 13 runs (17 atoms, 6×6×6 k-mesh): from 10 s (bands at 35 k-points) to 1.9 min (bands at 1,638 k-points) on 16 vCPUs (AMD EPYC), summing to 9.5 min.", "BoltzTraP2, band interpolation and Boltzmann transport, 6 runs (17 atoms, 6 bands): from 5 s (20 irreducible k-points) to 26 s (1,240 irreducible k-points) on 4 vCPUs (Intel Xeon), summing to 62 s.", "BoltzTraP2, band interpolation and Boltzmann transport (17 atoms, 6 bands, 3,276 irreducible k-points): 1.9 min on 32 vCPUs (Intel Xeon).", "Together these used 3.7 vCPU-hours."]}}